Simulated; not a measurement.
{"material": "amorphous Hf₆₅Al₃₅ oxide", "family": "amorphous high-κ oxides", "design": {"base": "Hf", "second": "Al", "second_percent": 35, "third": null, "third_percent": 0, "fourth": null, "fourth_percent": 0, "nitrogen": 0}, "nominal_atomic_percent": {"Al": 12.39, "Hf": 23.01, "O": 64.6}, "method": "The learned potential PET-MAD-S 1.6 cooled 6 melts of about 98 atoms (starting temperature 3900 to 4500 K) at 86 to 99 K/ps, with its pressure corrected to DFT's, to 45% of their starting temperature, and then to 300 K in a few ps. r²SCAN+rVV10 then relaxed each glass's atoms and volume at 0 K. Springs kept the hot anions from pairing. So fast a quench leaves more disorder than a real glass has, and the composition may really crystallise or unmix. VASP then calculated the cells in r²SCAN+rVV10 at one k-point, without spin. A cell counts as relaxed if no force is over 0.15 eV/Å. A learned potential proposes how the ions follow a strain or a field, and directions in which it slides are pinned. That can leave one cell's modulus a fifth too high. The moduli are Voigt's averages, an upper bound. Neighbours are counted within 1.32 times the cation's usual distance to its three nearest anions, and their means are over the cations. The mean bond length averages each kind of bond's median. The formation energy is from the elements' crystals and molecules, whose runs had their own cutoff and k-meshes, with no correction. The electrons' responses are plain r²SCAN's. The spectrum is of independent electrons on a finer mesh, with the empty bands raised by HSE06's shift. Tauc's line is fitted where α is 30,000 to 200,000 per cm, and no gap is given where it ends well below the cells' lowest transitions. The index is at 633 nm, from ε∞ in a finite field, with that spectrum's dispersion.", "check_against_measurements": {"summary": "Against measurements on dense films and bulk glasses of oxides and oxynitrides, this method's mean error, and its root-mean-square error in a change, were: density 1% low and 5% (45 cases); Young's modulus 18% low and 21% (29 cases); index 1% high and 3% (34 cases); dielectric constant κ 3% low and 37% (76 cases); Tauc gap 13% low and 23% (31 cases, and 1 with no value). Over amorphous materials of all sorts, they were 1% high and 2% for 50 bond lengths, and 1% high and 13% for 53 coordination numbers. No formation energy or thermal conductivity was compared.", "properties": {"density": {"bar": "met", "least_change_taken_as_resolved": "12%"}, "Young's modulus": {"bar": "missed, with an error in a change of 21% (23% among films), against a bar of 11% and 64% for predicting no change", "least_change_taken_as_resolved": "26%"}, "refractive index": {"bar": "missed, with an error in a change of 4.1% among films, against a bar of 3.5% and 19% for predicting no change", "least_change_taken_as_resolved": "7%"}, "dielectric constant κ": {"bar": "missed, with an error in a change of 37% (45% among films), against a bar of 15% and 90% for predicting no change", "least_change_taken_as_resolved": "57%"}, "Tauc gap": {"bar": "missed, with an error in a change of 23%, against a bar of 9% and 39% for predicting no change", "least_change_taken_as_resolved": "26%"}, "mean bond length": {"bar": "missed, with an error in a change of 2.7% among films, against a bar of 2% and 22% for predicting no change", "least_change_taken_as_resolved": "4%"}, "mean coordination number": {"bar": "missed, with an error in a change of 13% (15% among films), against a bar of 10% and 69% for predicting no change", "least_change_taken_as_resolved": "17%"}}}, "density_g_per_cm3": {"mean": 7.683, "standard_error": 0.076, "cells": 6}, "youngs_modulus_gpa": {"mean": 155.85, "standard_error": 6.135, "cells": 6}, "refractive_index": {"mean": 1.97, "standard_error": 0.01, "cells": 4}, "static_dielectric_constant": {"mean": 15.302, "standard_error": 0.733, "cells": 4}, "tauc_gap_ev": {"mean": 5.713, "standard_error": 0.043, "cells": 4}, "mean_coordination": {"mean": 5.749, "standard_error": 0.044, "cells": 6}, "mean_bond_length_angstrom": {"mean": 2.02, "standard_error": 0.004, "cells": 6}, "formation_energy_ev_per_atom": {"mean": -3.564, "standard_error": 0.006, "cells": 6}, "reuss_lower_bound_on_youngs_modulus_gpa": 143.172, "neighbours": {"Al": {"O": {"number": 4.736, "median_distance_angstrom": 1.822}}, "Hf": {"O": {"number": 6.289, "median_distance_angstrom": 2.099}}, "O": {"Al": {"number": 0.902, "median_distance_angstrom": 1.822}, "Hf": {"number": 2.246, "median_distance_angstrom": 2.099}}}, "spectrum": {"note": "Near and below the gap it includes the defect states that so fast a quench leaves.", "photon_energy_ev": [4.7, 5.2, 5.7, 6.2, 6.7, 7.2, 7.7, 8.2, 8.7], "epsilon_2": [0.0, 0.0, 0.035, 0.31, 1.104, 2.342, 3.555, 4.288, 4.525]}, "notes_on_the_results": {"remarks": ["HSE06's highest filled and lowest empty levels at Γ, which may be a defect's, lie 5.51, 5.37, 5.41, 5.54 eV apart in the cells. It puts the six levels on each side of the gap 1.13 eV further apart, on average, than r²SCAN does.", "Tauc's line is fitted to the cells' mean r²SCAN spectrum of independent electrons, raised by that much, where α is 30,000 to 200,000 cm⁻¹. α first reaches 10,000 cm⁻¹ at 5.90 eV and 100,000 cm⁻¹ at 6.55 eV.", "The cells' own indices are 1.970, 1.975, 1.992, 1.945, and those cells' mean density is 7.694 g/cm³."]}, "run_times": ["melt and quench on the learned potential PET-MAD-S 1.6 (with VASP's single points, to correct its pressure), 6 runs (96 to 99 atoms): 6,491 to 7,224 s each on 4 vCPUs (AMD EPYC).", "r²SCAN+rVV10 relaxation in VASP, 6 runs (96 to 99 atoms): 255 to 1,175 s each on 16 vCPUs (AMD EPYC, Intel Xeon).", "r²SCAN response to a field in VASP, 4 runs (96 to 99 atoms): 770 to 1,406 s each on 16 vCPUs (AMD EPYC, Intel Xeon).", "r²SCAN+rVV10 force constants in VASP, 4 runs (96 to 99 atoms): 452 to 2,033 s each on 16 vCPUs (AMD EPYC, Intel Xeon).", "r²SCAN+rVV10 elastic constants in VASP, 6 runs (96 to 99 atoms): 644 to 1,374 s each on 16 vCPUs (AMD EPYC, Intel Xeon).", "HSE06 levels in VASP, 4 runs (96 to 99 atoms): 115 to 217 s each on 16 vCPUs (AMD EPYC, Intel Xeon).", "r²SCAN optical spectrum in VASP, 4 runs (96 to 99 atoms): 685 to 769 s each on 16 vCPUs (AMD EPYC, Intel Xeon)."]}